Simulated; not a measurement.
{"formula": "ScRhZnGa", "space_group": "F-43m", "property": "optical response and colour of a metal", "method": {"name": "r²SCAN", "program": "dft", "known_error": "In our tests on 21 metals, its reflectance near 633 nm missed the measured one by 4 percentage points in the median, but by 19 to 28 in copper, TiN and AuAl₂, and in an earlier test by 38 in VN."}, "notes": ["The spectrum is that of independent particles, without local fields or spin–orbit coupling. The free electrons' damping isn't calculated, but taken as 0.1 eV. The transitions between bands are smeared by 0.1 eV, and their lifetimes, which would smooth peaks and dips, are left out.", "A reflectance is a flat surface's at normal incidence, and the colour is that of its mirror reflection in daylight. They and ε are means over polarisations. The film is free-standing and has that mean ε, and the sunlight is AM1.5G. The sphere is far smaller than the wavelength, and a value for a range is a mean over photon energy. The dip is the lowest clear local minimum from 390 to 750 nm, and its place is only rough.", "The lowest plasmon is taken as the first energy at which ε₁ rises through zero with an ε₂ under 2, or under 5 if that zero is sharp. The strongest peak of energy loss can lie far higher. Over 8 eV ε₁ often grazes zero, so the plasmon can be many eV wide, and another zero could have counted. Its energy hasn't been tested against measurement."], "values": {"unscreened_plasma_energy_of_free_electrons_eV": 5.05, "lowest_plasmon_eV": 15.54, "interband_onset_eV": null, "reflectance_percent": {"450 nm": 38, "550 nm": 55, "633 nm": 47, "650 nm": 46}, "permittivity_at_633_nm": {"ε1": 7.7, "ε2": 18}, "dip_in_reflectance": {"wavelength_nm": 410, "reflectance_percent": 35}, "interband_ε2": {"0.5 eV": 25, "0.75 eV": 8.8, "1 eV": 7.5, "1.25 eV": 11, "1.5 eV": 12, "2 eV": 18, "3 eV": 9.2, "5 eV": 12}, "colour_CIELAB": {"L*": 77, "a*": -7, "b*": 14, "C*": 15}, "sunlight_absorbed_by_an_opaque_piece_percent": 49, "daylight_through_a_10_nm_film_percent": 26, "absorption_of_a_small_sphere_in_water_um2_per_um3": {"400 to 700 nm": 17, "700 to 1350 nm": 8.9}, "mean_interband_ε2_from_800_to_2500_nm": 11}, "structure": {"cell": {"a": 6.233}, "sites": [["Sc", "4a", 0, 0, 0], ["Rh", "4b", 0.5, 0.5, 0.5], ["Zn", "4c", 0.25, 0.25, 0.25], ["Ga", "4d", 0.75, 0.75, 0.75]], "relaxed_in": "r²SCAN", "starting_structure": "a calculated one from the Alexandria database"}, "ground_state": {"method": "r²SCAN", "program": "dft", "energy_above_hull_meV_per_atom": 104, "magnetic_order": "none"}, "notes_on_the_results": {"notes": ["The mean ε₁ first rises through zero at 1.21 eV, but with an ε₂ of 12 that is too damped to count as a plasmon. The lowest zero that is sharp, or has little loss, is the plasmon at 15.54 eV.", "Up to 8 eV, the mean ε₂ of the transitions between bands has local peaks of 23 at 2.1 eV and 16 at 4.6 eV. It is already over 1 at 0.3 eV, the lowest energy that is looked at, so no onset is given. A clear window, in which it stays under 1 just above the plasmon, is looked for only where the plasmon lies under 5 eV.", "Between 0.5 and 5 eV, a small sphere of it in water absorbs with its most prominent peak at 3.50 eV, where its cross-section for each volume is 32 μm² per μm³ and ε is 1.7 + 8.2i. By 5 eV that cross-section has risen further, to 42. The sphere's plasmon needs ε₁ near −3.5 and a small ε₂."]}, "run_times": {"this_property": ["r²SCAN single point with independent-particle optics (4 atoms, 1,024 k-points, 57 bands, k·p interpolation between the k-points): 26 s on 4 vCPUs (AMD EPYC)."]}}